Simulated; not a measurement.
{"material": "amorphous In₂Ti₂O₇ on GaN", "family": "amorphous insulators on GaN and silicon carbide", "design": {"channel": "GaN", "host": "Ti", "guest": "In", "share": 0.5, "nitrogen": 0}, "what": "one cell of amorphous In₂Ti₂O₇", "formula": "In20Ti20O70", "method": "Quenched from the melt with the learned potential PET-MAD, which also gave the vibrations, and relaxed with its cell in r²SCAN (our DFT code). The gap with vibrations is from one snapshot, so its difference from the gap at rest is noisy. A gap is at Γ. It passes over one filled level for every 20 anions, and up to as many empty ones that are spread over fewer than ten atoms. The optical permittivity is from r²SCAN in VASP.", "check_against_measurements": {"summary": "Barriers for holes were compared with 18 photoemission values from three groups, mostly of simple oxides on GaN. A change of insulator within one group's values was 0.63 eV off, against 1.03 eV for predicting no change, but among the metal oxides alone it was hardly better than predicting no change. Barriers for electrons failed the same check (1.6 eV off, no better than no change), and oxynitrides, the interface's own dipole and the other properties are unchecked.", "properties": {"barrier for holes": {"bar": "missed, with an error in a change of 0.63 eV, where 0.5 was allowed and predicting no change gives 1.03", "least_change_taken_as_resolved": "0.65 eV"}}, "failed": {"barrier for electrons": "an error in a change of 1.63 eV, against a bar of 0.50 and 1.60 for predicting no change"}}, "known_limit": "Against 12 measured cases on GaN and SiC, ten of this method's conduction edges were within about 0.8 eV, as often high as low. MgO's was about 3 eV too low, and that of an oxide of Al and Ti 1.5 eV too high. So a change in the barrier for electrons between insulators was no better than predicting none.", "caveats": ["By our own rule, a cell is partly crystallised if its cations' strongest Bragg peak is over half a perfect crystal's. Glassy ones have 0.15 to 0.4 of it, and some lie between.", "The hybrid's gaps of these glasses can miss those of real films by about 2 eV either way. Silica's is 9.9 eV against a measured 8.9 (Afanas'ev and Stesmans, 2000), and MgO's barriers on GaN are 2.3 eV for holes and 0.1 for electrons, against a measured 1.2 and 2.8 (Supardan and colleagues, 2019)."], "quench_ps": 14.7, "partly_crystallised": false, "density_g_cm3": 5.169, "optical_permittivity_zz": 4.522, "gap_ev": {"r2scan": 3.009, "hse06": 4.017, "dielectric_dependent_pbe0": 4.49, "dielectric_dependent_pbe0_with_vibrations": 4.147}, "cations": {"In": {"anions_around": 5.75, "median_bond_angstrom": 2.179}, "Ti": {"anions_around": 5.4, "median_bond_angstrom": 1.915}}, "largest_force_left_ev_angstrom": 0.259, "structure_from_learned_potential": {"lattice_angstrom": [[11.232, 0.0, 0.0], [0.0, 11.232, 0.0], [0.0, 0.0, 11.232]], "sites_fractional": [["Ti", 0.6562, 0.6734, 0.1204], ["O", 0.7952, 0.9692, 0.1286], ["O", 0.075, 0.3025, 0.5835], ["Ti", 0.8973, 0.6846, 0.8683], ["In", 0.1161, 0.1516, 0.9008], ["Ti", 0.5718, 0.7656, 0.8628], ["O", 0.7334, 0.5921, 0.4975], ["In", 0.192, 0.5174, 0.2249], ["In", 0.5702, 0.64, 0.5766], ["O", 0.3246, 0.417, 0.3054], ["In", 0.3102, 0.4896, 0.4914], ["O", 0.448, 0.9471, 0.0796], ["O", 0.8877, 0.5198, 0.3131], ["In", 0.6861, 0.4068, 0.5274], ["In", 0.3209, 0.8761, 0.9412], ["In", 0.0732, 0.9237, 0.7025], ["O", 0.8424, 0.5202, 0.8191], ["O", 0.7316, 0.9829, 0.3562], ["In", 0.1764, 0.6719, 0.7103], ["O", 0.3236, 0.5656, 0.663], ["O", 0.9995, 0.7408, 0.761], ["O", 0.9993, 0.8882, 0.1511], ["O", 0.2613, 0.5329, 0.0476], ["Ti", 0.8534, 0.9013, 0.2664], ["O", 0.0901, 0.6682, 0.22], ["O", 0.6593, 0.5752, 0.2724], ["In", 0.0919, 0.726, 0.3993], ["O", 0.013, 0.9916, 0.8777], ["O", 0.7603, 0.5717, 0.0589], ["O", 0.2908, 0.189, 0.4393], ["O", 0.5047, 0.4961, 0.4756], ["O", 0.5116, 0.8368, 0.2933], ["O", 0.4873, 0.6107, 0.1359], ["O", 0.5855, 0.3843, 0.1322], ["Ti", 0.639, 0.1739, 0.3444], ["Ti", 0.6835, 0.4895, 0.844], ["O", 0.9674, 0.0119, 0.3206], ["O", 0.2158, 0.3088, 0.8975], ["O", 0.1579, 0.217, 0.2497], ["O", 0.1801, 0.7919, 0.0167], ["In", 0.9861, 0.4048, 0.4332], ["O", 0.2145, 0.864, 0.3298], ["O", 0.3834, 0.264, 0.1182], ["O", 0.9097, 0.7707, 0.3849], ["Ti", 0.1883, 0.1862, 0.5865], ["Ti", 0.6994, 0.1618, 0.6532], ["O", 0.693, 0.3391, 0.3475], ["O", 0.5404, 0.0719, 0.4507], ["Ti", 0.4387, 0.1914, 0.5272], ["O", 0.6651, 0.8077, 0.5102], ["In", 0.1025, 0.4476, 0.9609], ["O", 0.1323, 0.7807, 0.5672], ["O", 0.6265, 0.4907, 0.6958], ["In", 0.7692, 0.4283, 0.1877], ["O", 0.3229, 0.3211, 0.605], ["O", 0.4892, 0.9141, 0.8516], ["Ti", 0.0034, 0.2517, 0.1802], ["O", 0.8025, 0.2401, 0.7519], ["O", 0.0066, 0.6087, 0.9774], ["O", 0.7418, 0.7526, 0.7975], ["O", 0.9417, 0.2559, 0.3322], ["O", 0.4378, 0.4206, 0.9115], ["O", 0.2599, 0.0552, 0.9754], ["In", 0.3039, 0.4071, 0.7688], ["O", 0.8659, 0.4097, 0.5691], ["O", 0.1297, 0.523, 0.4214], ["O", 0.1169, 0.4964, 0.7721], ["O", 0.7635, 0.1713, 0.5029], ["O", 0.5871, 0.601, 0.9152], ["In", 0.9245, 0.0935, 0.476], ["Ti", 0.0491, 0.7442, 0.0769], ["Ti", 0.9289, 0.9764, 0.02], ["Ti", 0.3252, 0.2372, 0.2807], ["O", 0.6743, 0.3388, 0.9208], ["O", 0.7889, 0.0878, 0.9485], ["In", 0.5134, 0.4578, 0.2898], ["Ti", 0.5891, 0.9135, 0.4126], ["O", 0.6358, 0.8082, 0.0157], ["In", 0.7641, 0.8689, 0.6569], ["O", 0.9062, 0.8075, 0.9753], ["In", 0.1537, 0.0349, 0.312], ["O", 0.6529, 0.0149, 0.6861], ["O", 0.4838, 0.2608, 0.3583], ["O", 0.2474, 0.8521, 0.7612], ["In", 0.9581, 0.386, 0.7223], ["Ti", 0.3636, 0.8037, 0.362], ["O", 0.0672, 0.3987, 0.1408], ["In", 0.4128, 0.9137, 0.6787], ["O", 0.1094, 0.0728, 0.4944], ["O", 0.33, 0.0744, 0.2362], ["O", 0.0148, 0.1232, 0.0728], ["O", 0.4266, 0.8641, 0.4984], ["O", 0.1495, 0.1053, 0.7206], ["O", 0.5194, 0.7549, 0.7011], ["O", 0.8512, 0.2939, 0.0937], ["Ti", 0.7949, 0.6464, 0.3582], ["O", 0.5751, 0.2626, 0.6066], ["O", 0.7568, 0.7606, 0.2274], ["O", 0.3271, 0.6514, 0.3787], ["Ti", 0.4138, 0.5733, 0.9988], ["Ti", 0.816, 0.2424, 0.9304], ["In", 0.6296, 0.0009, 0.0489], ["O", 0.6207, 0.1283, 0.2007], ["O", 0.9115, 0.9668, 0.6176], ["O", 0.9765, 0.2988, 0.8886], ["Ti", 0.5124, 0.3079, 0.0125], ["O", 0.5193, 0.1486, 0.978], ["O", 0.4, 0.7072, 0.914], ["O", 0.3748, 0.0891, 0.6299], ["Ti", 0.38, 0.0914, 0.0754]]}, "structure_after_r2scan": {"lattice_angstrom": [[10.973, -0.097, -0.249], [-0.097, 11.052, -0.078], [-0.249, -0.078, 11.594]], "sites_fractional": [["Ti", 0.672, 0.6989, 0.1478], ["O", 0.7889, 0.9732, 0.1008], ["O", 0.0726, 0.3071, 0.5777], ["Ti", 0.914, 0.6762, 0.8768], ["In", 0.1201, 0.1469, 0.8871], ["Ti", 0.599, 0.7382, 0.8723], ["O", 0.6832, 0.6097, 0.5257], ["In", 0.1882, 0.5259, 0.2273], ["In", 0.5039, 0.6185, 0.5964], ["O", 0.3172, 0.4041, 0.2922], ["In", 0.297, 0.4261, 0.4886], ["O", 0.4574, 0.9445, 0.0827], ["O", 0.906, 0.6199, 0.4182], ["In", 0.6666, 0.4121, 0.5241], ["In", 0.3368, 0.8509, 0.9427], ["In", 0.0798, 0.9054, 0.7099], ["O", 0.844, 0.5149, 0.8214], ["O", 0.7279, 0.0352, 0.3218], ["In", 0.1881, 0.657, 0.7022], ["O", 0.3331, 0.5443, 0.6524], ["O", 0.0193, 0.7265, 0.7777], ["O", 0.0138, 0.918, 0.1539], ["O", 0.2855, 0.5301, 0.0591], ["Ti", 0.8615, 0.9537, 0.2441], ["O", 0.0706, 0.6707, 0.2286], ["O", 0.6688, 0.5836, 0.3002], ["In", 0.0651, 0.7331, 0.4057], ["O", 0.0133, 0.9846, 0.8694], ["O", 0.7822, 0.595, 0.1097], ["O", 0.2866, 0.2093, 0.439], ["O", 0.4832, 0.4762, 0.465], ["O", 0.4918, 0.8394, 0.3059], ["O", 0.5075, 0.6417, 0.1365], ["O", 0.5602, 0.4186, 0.1383], ["Ti", 0.6299, 0.1832, 0.3088], ["Ti", 0.6855, 0.4529, 0.8284], ["O", 0.9413, 0.0996, 0.2838], ["O", 0.2271, 0.3002, 0.8977], ["O", 0.1404, 0.2193, 0.2617], ["O", 0.2018, 0.7878, 0.0443], ["In", 0.9761, 0.4305, 0.447], ["O", 0.2093, 0.8597, 0.3527], ["O", 0.3771, 0.2499, 0.1167], ["O", 0.9415, 0.8786, 0.3744], ["Ti", 0.1776, 0.1783, 0.5775], ["Ti", 0.7022, 0.1625, 0.6583], ["O", 0.6941, 0.3321, 0.3533], ["O", 0.5432, 0.0451, 0.4393], ["Ti", 0.4394, 0.161, 0.5081], ["O", 0.7043, 0.8353, 0.489], ["In", 0.1234, 0.4454, 0.9586], ["O", 0.1201, 0.767, 0.5746], ["O", 0.5977, 0.4687, 0.6952], ["In", 0.7577, 0.4286, 0.1967], ["O", 0.3239, 0.2925, 0.6234], ["O", 0.5081, 0.8989, 0.8624], ["Ti", 0.9979, 0.2627, 0.1804], ["O", 0.7701, 0.28, 0.7646], ["O", 0.0241, 0.6062, 0.9884], ["O", 0.7637, 0.7558, 0.8191], ["O", 0.9243, 0.3691, 0.2861], ["O", 0.447, 0.4063, 0.9193], ["O", 0.2559, 0.0334, 0.9626], ["In", 0.3198, 0.3922, 0.7735], ["O", 0.8527, 0.4228, 0.5725], ["O", 0.1429, 0.5167, 0.4226], ["O", 0.1307, 0.489, 0.7742], ["O", 0.8058, 0.1582, 0.5476], ["O", 0.6193, 0.5764, 0.913], ["In", 0.9165, 0.0326, 0.4822], ["Ti", 0.0581, 0.7505, 0.0873], ["Ti", 0.9306, 0.9856, 0.0032], ["Ti", 0.3146, 0.2324, 0.2673], ["O", 0.6731, 0.3297, 0.9443], ["O", 0.7881, 0.0829, 0.9216], ["In", 0.4849, 0.5109, 0.2828], ["Ti", 0.6194, 0.9172, 0.3767], ["O", 0.6485, 0.7978, 0.0174], ["In", 0.7428, 0.8566, 0.6695], ["O", 0.9243, 0.8055, 0.9873], ["In", 0.1281, 0.0209, 0.2936], ["O", 0.64, 0.0141, 0.6882], ["O", 0.4732, 0.2274, 0.3436], ["O", 0.2648, 0.8344, 0.7642], ["In", 0.9558, 0.3847, 0.7183], ["Ti", 0.3558, 0.7878, 0.3761], ["O", 0.0856, 0.392, 0.1239], ["In", 0.4338, 0.9022, 0.6841], ["O", 0.1026, 0.0675, 0.4753], ["O", 0.2984, 0.0641, 0.2195], ["O", 0.0035, 0.1387, 0.0481], ["O", 0.4073, 0.7764, 0.5283], ["O", 0.1441, 0.0958, 0.7082], ["O", 0.5657, 0.7596, 0.7041], ["O", 0.8435, 0.2991, 0.0891], ["Ti", 0.7566, 0.6828, 0.4083], ["O", 0.5769, 0.245, 0.5811], ["O", 0.7341, 0.8057, 0.2696], ["O", 0.3364, 0.6375, 0.3188], ["Ti", 0.4382, 0.5565, 0.0099], ["Ti", 0.8261, 0.2429, 0.9367], ["In", 0.6216, 0.9981, 0.0008], ["O", 0.6169, 0.1825, 0.1582], ["O", 0.9084, 0.9321, 0.6322], ["O", 0.9793, 0.2946, 0.8755], ["Ti", 0.5217, 0.2934, 0.0275], ["O", 0.498, 0.1422, 0.9626], ["O", 0.418, 0.6781, 0.9061], ["O", 0.3701, 0.0521, 0.5984], ["Ti", 0.3675, 0.0786, 0.0721]]}, "run_times": ["r²SCAN and HSE06 on the channel's crystal in our DFT code (4 atoms): 11 s on 16 vCPUs (Intel Xeon).", "melt, quench and vibrations of the glass with PET-MAD, 6 runs (110 atoms): 2,303 to 4,123 s each on 4 vCPUs (AMD EPYC).", "r²SCAN relaxation of the glass in our DFT code, 6 runs (110 atoms): 194 to 642 s each on 16 vCPUs (AMD EPYC).", "levels of the glass in our DFT code, once with HSE06 and twice with dielectric-dependent PBE0, 6 runs (110 atoms): 297 to 494 s each on 16 vCPUs (AMD EPYC).", "melt and quench of the insulator on the channel with PET-MAD, 10 runs (287 atoms): 981 to 1,920 s each on 16 vCPUs (AMD EPYC, Intel Xeon).", "r²SCAN relaxation of the stack in our DFT code, 10 runs (377 atoms): 489 to 1,010 s each on 16 vCPUs (Intel Xeon)."]}